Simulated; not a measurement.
{"formula": "Li2ZnSiO4", "space_group": "Pmn2_1", "property": "spin–orbit splittings at the band edges", "method": {"name": "r²SCAN with spin–orbit coupling", "program": "dft", "known_error": "In our tests on 11 semiconductors with no atom heavier than tellurium, r²SCAN's split-off energies were typically 5% under the measured ones (in Carrier and Wei, arXiv:cond-mat/0403409), while its gaps are usually too narrow, and its spin splittings have had only one test against measurement (Sakano et al., arXiv:1205.3005)."}, "notes": ["The bands, and so the gap, were made self-consistent with spin–orbit coupling, with no atom moved.", "Coordinates of k are in the reciprocal axes of the conventional cell.", "The remaining notes are on the crystal's structure and ground state.", "The gap in r²SCAN is typically 20 to 30% too narrow, by our tests."], "values": {"r²SCAN_gap_without_the_coupling_eV": 4.63, "r²SCAN_gap_with_the_coupling_eV": 4.63, "valence_top_at": "zone-boundary point k = (0, 0.5, 0)", "conduction_bottom_at": "Γ", "valence_spin_splitting_meV": 0, "valence_spin_splitting_coefficient_α_eV_Å": "under 0.05", "conduction_spin_splitting_meV": 0, "conduction_spin_splitting_coefficient_α_eV_Å": "under 0.05"}, "structure": {"cell": {"a": 6.073, "b": 5.366, "c": 4.938}, "sites": [["Li", "4b", 0.2485, 0.1672, 0], ["Zn", "2a", 0, 0.3391, 0.4978], ["Si", "2a", 0, 0.6723, 0.9934], ["O", "2a", 0, 0.3826, 0.0996], ["O", "2a", 0, 0.6738, 0.6625], ["O", "4b", 0.22, 0.8187, 0.1031]], "relaxed_in": "r²SCAN", "starting_structure": "a calculated one from the Materials Cloud three-dimensional crystals database, as copied in the data set Massive Atomic Diversity"}, "ground_state": {"method": "r²SCAN", "program": "dft", "energy_above_hull_meV_per_atom": 0, "magnetic_order": "none"}, "notes_on_the_results": {"notes": ["Without the coupling, neither edge is a threefold level that lies clear of the other bands, so no split-off energy is given.", "Spins at the valence edge: the band's two branches lie within 1 meV of each other. Near the zone-boundary point k = (0, 0.5, 0) they have no splitting that is linear in k, or one with a coefficient under 0.05 eV Å. The fit gives about 0.028, which is too small to be resolved here.", "Spins at the conduction edge: the band's two branches lie within 1 meV of each other. Near Γ they have no splitting that is linear in k, or one with a coefficient under 0.05 eV Å."]}, "run_times": {"this_property": ["r²SCAN+SOC single point with band energies (16 atoms, 72 k-points, with a search for the band edges over many further k-points): 24 s on 16 vCPUs (AMD EPYC)."]}}